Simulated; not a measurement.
{"step": "Al(N(CH3)2)* + H* → Al* + HN(CH3)2*", "face": "RuAl(110)", "about": "Part of a network of reactions for the thermal atomic layer deposition of RuAl on itself. The slab was cut from the crystal at rev-vdW-DF2's lattice (a = 2.993 Å), and is 6.3 Å thick, with its lowest 50% of atoms held and Al and Ru outermost. In rev-vdW-DF2 its surface energy is 42% above that of the lowest face that was tried, (100), at chemical potentials midway between those of the film's equilibria with its two neighbouring solids. In rev-vdW-DF2's tests of this slab with Cl, CO and an adatom, a finer k-mesh than the energies' moved an energy of adsorption by up to 0.007 eV (0.4%), a wider cell (where the site was the same) by 0.01 eV (0.6%), and more held layers by 0.05 eV (2.7%), where the percentages are of those energies' mean size. The clean slab has no moment in rev-vdW-DF2, but r²SCAN+rVV10 has a magnetic state that is 1 meV an atom lower, which isn't used.", "method": "Plane-wave PAW DFT in our DFT code. rev-vdW-DF2 made the structures and vibrations, from starts that learned potentials proposed, and r²SCAN+rVV10, optB88-vdW and RPBE are single points on those structures. optB88-vdW is close kin to rev-vdW-DF2, so their agreement shows little, and RPBE has no dispersion, so it binds large fragments too weakly. A star marks what is adsorbed. Each fragment is alone in its cell on a clean face, where a film that grows is crowded and rough. Energies are electronic, with no zero-point energy unless they say so. The slab is Al32Ru32, with its lowest 32 atoms held, in a cell of 1.01 nm² by 25 Å, with a dipole correction. Its k-mesh is 2×2 shifted for structures and 3×3 for energies, which are extrapolated from a Gaussian smearing of 0.2 eV. Each energy had a search for lower electronic states. rev-vdW-DF2's also tested for a magnet, and the other methods have spin only where it found one. Wavenumbers are with the slab held still, so by the reduced mass the stretch of a bond to one of its atoms is too low, by up to about half where that atom is much the lighter. Reactants and products are each at their lowest found, and apart, from runs that aren't among those timed here. Atoms count as bonded within 1.22 times the sum of their covalent radii plus 0.1 Å, and hollows of different stacking aren't told apart.", "search": "The learned potential PET-MAD began 36 scans and 80 guesses with the bonds half made, and refined the lowest, which it also tried at 24 other places. Another learned potential climbed from 32 copies of the lowest tops. DFT tried 2 of the lowest paths, and a lower one may exist. Moves between sites and conformers are taken to be faster than the step. One calculator jumped between all these structures, which is the likely cause of any warning on its trajectory's energy.", "known_errors": ["Against 15 barriers of small molecules on Ru, Rh, Ir and NiAl, derived from measurements (three are those of functionals that match molecular beams, one of them RPBE), the mean absolute error was 0.41 eV (46% of the mean size) in rev-vdW-DF2, 0.50 (55%) in r²SCAN+rVV10, 0.35 (39%) in optB88-vdW and 0.16 (18%) in RPBE. On average rev-vdW-DF2 put the 7 from the gas 0.56 eV (77%) too low, the 5 splittings on the surface 0.29 eV (31%) too low and the 3 recombinations 0.28 eV (22%) too high. In rev-vdW-DF2, 29 differences between them of over 0.2 eV (0.87 on average) were 58% off, and 86% had the right sign. So rev-vdW-DF2 missed our pass mark (0.2 eV and 25%, with differences under 50% off and 85% right in sign). RPBE met it. Trends between faces are barely tested. No measured case had a halogen, a precursor or a large ligand, or was on Mo or a silicide.", "In all 26 whole reactions that were checked against tabulated enthalpies (of metal halides, carbonyls and RuO₄), all four methods put the way from the gaseous precursor to the film too far uphill, by a mean 1.6 to 1.9 eV a molecule (47% to 57% of the mean size). Their spread doesn't show this error, and how it's shared among the steps is unknown.", "A random 162 steps were searched again on PET-MAD alone, about three times as hard and from another seed. In rev-vdW-DF2 its top was over 0.1 eV lower (about 14% of a typical barrier) in 24, and that much higher in 11. Only 10 of the lower ones were converged saddles that lead to the products, and those were at most 0.5 eV lower.", "As a test of the program alone, VASP made r²SCAN+rVV10 single points on the same structures for 1099 steps of smaller fragments without spin. Its barriers differed from our DFT code's by a mean 0.004 eV (0.6% of their mean size), and by at most 0.03."], "outcome": "The top is a saddle that was converged on DFT's forces, with a negative curvature along its mode. DFT relaxations from its two sides gave the structures before and after it. Those could stop at 0.05 eV/Å, so either may be a shelf and no true minimum. It's the highest point of a path of several stages, not all of which DFT followed.", "top_above_the_reactants_eV": {"rev-vdW-DF2": 1.27, "r²SCAN+rVV10": 1.48, "optB88-vdW": 1.28, "RPBE": 1.62, "range": "0.35 eV, 25% of their mean size (0.21 eV without RPBE)"}, "reaction_energy_eV": {"rev-vdW-DF2": 0.37, "r²SCAN+rVV10": 0.48, "optB88-vdW": 0.37, "RPBE": 0.77, "range": "0.40 eV, 80% of their mean size (0.11 eV without RPBE)", "signs": "agree"}, "rates": {"about": "By transition-state theory, at kT/h over the highest in free energy of the top and the two sides, with no tunnelling, diffusion or count of equivalent paths. Where two fragments meet, a constant is per site, and is to be multiplied by both coverages. The adsorbate's atoms vibrate harmonically on a rigid slab, with imaginary modes and those under 50 cm⁻¹ raised to that, which understates the entropy of what is loosely bound.", "°C": [200, 300, 400], "forward": {"rev-vdW-DF2_zero_point_change_to_the_top_eV": -0.05, "rev-vdW-DF2_prefactor_over_the_top_at_300_°C_per_s": "1.6e+12", "log10_rate_constant_per_s": {"rev-vdW-DF2": [-0.8, 1.5, 3.1], "r²SCAN+rVV10": [-3.1, -0.4, 1.5], "optB88-vdW": [-1.0, 1.4, 3.0], "RPBE": [-4.6, -1.6, 0.5], "range": [3.8, 3.1, 2.6], "range_without_RPBE": [2.3, 1.9, 1.6]}}, "backward": {"rev-vdW-DF2_zero_point_change_to_the_top_eV": -0.24, "rev-vdW-DF2_prefactor_over_the_top_at_300_°C_per_s": "7.8e+12", "log10_rate_constant_per_s": {"rev-vdW-DF2": [5.7, 7.0, 8.0], "r²SCAN+rVV10": [4.6, 6.1, 7.2], "optB88-vdW": [5.6, 7.0, 7.9], "RPBE": [6.2, 7.4, 8.3], "range": [1.6, 1.3, 1.1], "range_without_RPBE": [1.1, 0.9, 0.8]}}}, "in_rev-vdW-DF2": {"apart": {"Al(N(CH3)2)*": "Al to 2 Al and 2 Ru", "H*": "H to 2 Ru", "Al*": "Al to 2 Al and 2 Ru", "HN(CH3)2*": "N to 1 Ru"}, "along_the_path": {"before": {"eV_against_the_top_on_the_structures_mesh": -1.31, "parting_Al1–N6_Å": 1.78, "forming_N6–H11_Å": 4.52, "bonded": "Al to 2 Al and 2 Ru; H to 1 Al and 2 Ru"}, "top": {"eV_against_the_top_on_the_structures_mesh": 0.0, "parting_Al1–N6_Å": 1.97, "forming_N6–H11_Å": 1.51, "bonded": "Al to 2 Al and 2 Ru"}, "after": {"eV_against_the_top_on_the_structures_mesh": -0.83, "parting_Al1–N6_Å": 2.07, "forming_N6–H11_Å": 1.04, "bonded": "Al to 2 Al and 2 Ru"}}, "at_the_top": {"bonds_to_the_slab_Å": {"Al1–Ru(s)": [2.46, 2.47], "Al1–Al(s)": [2.63, 3.17]}, "own_bonds_Å": {"Al1–N6": 1.97, "C2–N6": 1.47, "N6–C7": 1.47}, "bader_charge_e": 0.88, "bader_charges_e": {"Al1": 1.46, "C2": 0.3, "N6": -1.23, "C7": 0.3}, "work_function_eV": {"clean": 4.91, "with_it": 4.07}, "d_band_centre_of_the_bonded_atoms_when_clean_eV": -0.83, "largest_move_of_a_slab_atom_Å": 0.18, "wavenumbers_cm-1": "1296i 62 88 105 142 155 176 216 243 265 336 363 504 813 881 1005 1023 1071 1127 1141 1205 1381 1404 1419 1429 1437 1447 2896 2903 2961 2966 2969 2988", "structure_Å": "Al1 0.00 0.00 1.87; C2 2.41 0.26 3.53; H3 3.45 -0.11 3.63; H4 2.44 1.23 3.02; H5 2.00 0.41 4.55; N6 1.60 -0.70 2.77; C7 1.58 -2.02 3.40; H8 1.04 -2.00 4.37; H9 2.60 -2.38 3.58; H10 1.07 -2.74 2.74; H11 2.43 -0.95 1.53; Al(s) -2.17 1.40 0.03; Al(s) 1.29 -1.02 -0.18; Ru(s) -1.31 -1.07 0.07; Ru(s) 0.44 1.51 -0.01"}}, "run_times": ["a search for a fragment's poses with the learned potential PET-MAD (74 atoms): 401 s on 16 vCPUs (AMD EPYC).", "a search for a step's saddles with the learned potential PET-MAD (75 atoms): 3,058 s on 16 vCPUs (AMD EPYC).", "rev-vdW-DF2 search for a saddle and its ends in our DFT code, with the learned potential PET-MAD choosing the steps (75 atoms): 576 s on 16 vCPUs (Intel Xeon).", "rev-vdW-DF2 relaxation of a slab in our DFT code (64 atoms): 22 s on 16 vCPUs (AMD EPYC).", "rev-vdW-DF2 single point on a slab in our DFT code, with a search for lower electronic states, 3 runs (64 to 75 atoms): 15 to 615 s each on 16 vCPUs (AMD EPYC, Intel Xeon).", "r²SCAN+rVV10 single point on a slab in our DFT code, with a search for lower electronic states, 2 runs (64 to 75 atoms): 202 to 342 s each on 16 vCPUs (Intel Xeon).", "optB88-vdW single point on a slab in our DFT code, with a search for lower electronic states, 2 runs (64 to 75 atoms): 29 to 128 s each on 16 vCPUs (AMD EPYC, Intel Xeon).", "RPBE single point on a slab in our DFT code, with a search for lower electronic states, 2 runs (64 to 75 atoms): 24 to 86 s each on 16 vCPUs (AMD EPYC, Intel Xeon).", "searches for saddles and their ends with a learned potential, and not DFT (75 atoms): 23 s on one shared H100.", "rev-vdW-DF2 force constants of an adsorbate by finite differences in our DFT code, 2 runs (75 atoms): 317 to 410 s each on 16 vCPUs (AMD EPYC)."]}